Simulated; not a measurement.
{"formula": "YRuSi", "space_group": "Pnma", "property": "orbital make-up of the electronic states", "method": {"name": "r²SCAN, with Löwdin's projections of the states", "program": "our DFT code", "known_error": "In our tests on 61 crystals, our DFT code and VASP agreed within 0.05 eV on a centre and 1 point on a share nine times in ten, but another choice of orbitals often changes a share by 10 to 60% of itself, and typically moves a centre by 0.1 eV, or by 0.3 for an early metal's d and 0.7 for a metal's p."}, "notes": ["Our DFT code projects the states on free atoms' orbitals, made orthogonal by Löwdin's method, and our own script averages over energy, so counts and shares are approximate.", "A shell's centre is the mean energy of the middle 80% of its filled states, over all its element's atoms, and its marks are the means around their 10% and 90% points. Its count includes its share of the bonds, so a formally empty shell has one too.", "Energies are from the Fermi level, and states are counted down to −12 eV, or −17 for Y 4d and Si 3p. A shell may have gaps between its marks, so its centre is a mean and needn't be a level. Weight in a distant band can pull a mark far out, and the centre too.", "Densities of states are of both spins, and are converged to about 5%, except beside narrow peaks and in dips. Those at the Fermi level are averaged over about 0.1 eV, so beside a steep edge they take in its tail.", "The rest of the states lies in shells that aren't named, such as most elements' outer s, or in no orbital, as between the atoms. Most metals' empty p shells aren't projected on, so their neighbours' counts and shares take in part of that weight.", "The d shell of Y is wide enough to take in part of the neighbours' states, so its weight in the filled states and at the Fermi level can be too high.", "The remaining notes are on the crystal's structure and ground state.", "A real form can lie above another if it is made at high pressure or temperature. DFT can also misrank two forms, as r²SCAN puts rutile above anatase, and hcp Co above bcc."], "caution": "The crystal's structure or ground state is in some doubt; see the notes after the results.", "structure": {"cell": {"a": 6.996, "b": 4.322, "c": 7.085}, "sites": [["Y", "4c", 0.0137, 0.25, 0.1871], ["Ru", "4c", 0.3477, 0.25, 0.9329], ["Si", "4c", 0.1942, 0.25, 0.6054]], "relaxed_in": "r²SCAN", "starting_structure": "a calculated one from the Materials Project"}, "values": {"filled_shells": {"Y 4d": {"electrons_per_atom": 2.1, "centre_eV": -2.35, "lower_mark_eV": -6.6, "upper_mark_eV": -0.3}, "Ru 4d": {"electrons_per_atom": 7.5, "centre_eV": -2.21, "lower_mark_eV": -4.3, "upper_mark_eV": -0.6}, "Si 3p": {"electrons_per_atom": 2.8, "centre_eV": -3.16, "lower_mark_eV": -4.6, "upper_mark_eV": -0.7}}, "states_at_the_fermi_level_per_eV_per_atom": 0.76, "mean_states_per_eV_per_atom_in_ranges_from_the_fermi_level": {"−1.5 to 0 eV": 0.89, "−0.3 to 0 eV": 0.89, "0 to 0.3 eV": 0.44, "0 to 1.5 eV": 0.43}, "shares_at_the_fermi_level_percent": {"Ru 4d": 37, "Y 4d": 33, "Si 3p": 22, "the rest": 8}, "states_at_the_fermi_level_per_eV_per_atom_of_its_element": {"Y 4d": 0.75, "Ru 4d": 0.84, "Si 3p": 0.51}}, "ground_state": {"method": "r²SCAN", "program": "our DFT code", "energy_above_hull_meV_per_atom": 20, "magnetic_order": "none"}, "notes_on_the_results": {"notes": ["Within 1.5 eV of the Fermi level the density of states, per eV and atom and averaged over about 0.1 eV, is highest (1.25) at −1.45 eV. It stays above half of that from −2.53 to +0.08 eV. Within 1.5 eV of the Fermi level it is lowest (0.32) at +0.25 eV.", "The remaining notes are on the crystal's structure and ground state.", "The crystal lies 20 meV per atom above another structure of this formula, one built by analogy with a form of GdRuSi, in space group P4/nmm."]}, "run_times": {"this_property": ["Our DFT code, r²SCAN single point with density of states (12 atoms, 200 k-points, 1,500-point k-mesh for the density of states): 25 s on 16 vCPUs (AMD EPYC)."]}}